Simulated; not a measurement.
{"material": "amorphous SiO₂", "defect": "interstitial Pt", "method": "These results are calculated by density functional theory, in the hybrid HSE06 unless a key names another functional. The film is modelled by 6 periodic cells, with no surface, which were chosen from 12 for a low energy, a wide gap and few dangling bonds. First the learned potential PET-MAD-S 1.6 quenched them from the melt at about 80 K/ps, with springs to keep hot anions from pairing. r²SCAN then aged each by keeping whichever of over 100 local disturbances lowered it, and r²SCAN+rVV10 relaxed it to zero stress. Plain r²SCAN then relaxed its atoms once more. Each site is a random hollow of a cell. The film only relaxes about the defect, and isn't melted or annealed with it, so an impurity that was there during growth may be bonded otherwise. The search can move the defect by a bond or more, and to another place at each charge. Our plane-wave PAW DFT code relaxed each charge at fixed volume and spin, first in r²SCAN (500 eV) from distorted starts and from the neighbouring charges' structures, and then in HSE06 (450 eV) from the best of those, at the k-point (¼, ¼, ¼), with Γ too for the band edges. Spin–orbit coupling and zero-point motion are left out. Charged cells have Kumagai and Oba's correction, and vertical levels that of Gake et al., both in our own code, with the film's dielectric constants from perturbation theory in r²SCAN, at Γ in one to three of its cells.", "known_error": "In our tests, mostly on vacancies, H and main-group guests in oxides and nitrides, a site's thermodynamic level in HSE06 moved by 0.05 eV in VASP at the same structures (root mean square), by 0.2 in a cell four times as large, and by 0.2 with 60% more starts, which moved a mean of six sites by 0.1. Most hardly moved, and a few by 1 eV or more. Those starts moved HSE06's vertical levels by 0.4 eV, and formation energies in both HSE06 and r²SCAN by 0.2, apart from two sites in Si₃N₄. Where we compared them, HSE06's gaps of such cells lay from about 1.5 eV under measured ones (SiO₂ and AlN) to about 1 over (Nb₂O₅), so whether a level near an edge is in a real film's gap isn't settled.", "check_against_measurements": "In HSE06, eleven vertical levels in amorphous oxides were 0.9 eV from measured absorption, photoemission and detrapping energies (root mean square), which misses our bar of 0.6, though an absorption also has the attraction that these leave out. The error in a change was 1.2 eV, against 2.1 for predicting none. HSE06's thermodynamic levels in two silicate glasses failed against redox potentials in melts: under 80% of pairs were in order, and changes were worse than predicting none. A melt compensates each charge and these cells don't, and the errors follow the defect's charge, by about 1 eV for each unit.", "warnings": ["Some of these results are doubtful; see the notes after them."], "definitions": "A level is the Fermi level at which two relaxed charges are equal in energy, whatever barrier lies between them. A vertical level keeps the atoms of its first charge, and has no attraction between electron and hole. Each method's edges are its own highest filled and lowest empty levels of the same cell with nothing added. They can be tail states, and they and the film's own traps can lie on the miscoordinated atoms that a fast quench leaves. U is the level at which a charge gains an electron less that at which it loses one. It is given only at sites where every carrier is on or beside the defect, and the spin on the Pt changes in both steps with no bond between anions made or broken, so its mean needn't be the difference of the mean levels. A carrier counts as spread if under about half of it lies in a sphere of 15 atoms' volume. So small a cell can't hold a shallow, hydrogen-like state. A state with no unpaired electron is spin-restricted. Each method has its own state of each charge, which is the lowest that it found, except that one with a spread carrier has to be 0.7 eV lower to count, and one with a carrier trapped elsewhere 0.5 eV. Charges that weren't tried can be lower, as the film itself can trap further carriers. A bond is any contact within 0.45 Å of the covalent radii's sum that no third atom bridges at over 80°. Formation energies have the Fermi level at the method's own valence edge, and exchange atoms with fcc Pt. They leave out what the glass itself gained, where undoing the defect shows a gain. If the Pt held all the change, its formal valence would be the charge. An atom's spin or share is that in its Voronoi cell.", "charges_tried": ["+2", "+1", "0", "−1"], "charges_left_out_as_too_large_for_the_cell": ["+4", "+3"], "site": "6 of 6", "place_angstrom": [0.52, 4.33, 3.46], "the_host_cells_atoms_by_number_of_bonds_in_r2scan": {"O": {"2": 72}, "Si": {"4": 36}}, "structure_before_relaxing_made_from_the_r2scan_host": {"lattice_angstrom": [[11.895, -0.315, -0.535], [-0.315, 11.763, -0.245], [-0.535, -0.245, 11.568]], "positions_angstrom": {"O1": [7.01, 2.31, 7.44], "O2": [3.79, 7.68, 5.48], "O3": [6.27, 6.72, 5.61], "O4": [5.13, 6.77, 0.76], "O5": [3.93, 9.84, 2.13], "O6": [6.2, 2.15, 0.77], "O7": [4.77, 0.91, 2.58], "O8": [8.99, 0.63, 6.83], "O9": [10.83, 5.07, 5.82], "O10": [11.4, 1.51, 8.77], "O11": [4.18, 3.23, 3.4], "O12": [0.66, 2.2, 5.0], "O13": [10.05, 10.08, 6.47], "O14": [0.04, 6.63, 8.41], "O15": [2.13, 10.5, 0.28], "O16": [8.41, 5.44, 6.81], "O17": [2.08, 1.24, 6.97], "O18": [3.14, 10.77, 6.29], "O19": [2.69, 3.73, 0.5], "O20": [10.22, 3.77, 8.01], "O21": [8.09, 3.7, -0.16], "O22": [11.34, 9.87, 0.41], "O23": [8.19, 1.07, -0.55], "O24": [7.39, 6.51, 1.95], "O25": [7.14, 1.1, 5.07], "O26": [2.71, 5.65, 10.67], "O27": [1.07, 5.8, 0.58], "O28": [11.13, 7.71, 5.82], "O29": [10.66, 0.18, 4.89], "O30": [2.34, 1.82, 2.39], "O31": [4.39, 5.68, 4.0], "O32": [10.57, 6.44, 10.13], "O33": [2.72, 7.92, 7.86], "O34": [10.15, 0.17, 10.63], "O35": [3.76, 1.35, 0.21], "O36": [8.92, 3.07, 5.81], "O37": [5.31, 3.92, 5.64], "O38": [3.78, 5.61, 7.1], "O39": [8.96, 4.37, 2.26], "O40": [5.44, 11.28, 0.52], "O41": [9.53, -0.34, 1.28], "O42": [0.64, 4.11, 9.96], "O43": [2.88, 8.02, 0.55], "O44": [6.59, 4.36, 3.34], "O45": [10.07, 8.13, 8.19], "O46": [5.7, 10.63, 5.77], "O47": [10.46, 4.79, 0.2], "O48": [4.04, 7.93, 10.1], "O49": [5.84, 2.22, 9.77], "O50": [2.49, 10.02, 9.41], "O51": [0.55, 3.34, 7.46], "O52": [8.44, 6.0, 4.28], "O53": [2.68, 3.6, 5.96], "O54": [6.37, 9.0, 1.28], "O55": [4.45, 3.1, 7.88], "O56": [3.46, 1.0, 4.77], "O57": [0.42, 8.62, 10.13], "O58": [10.0, 2.28, 0.91], "O59": [5.52, 7.82, 3.32], "O60": [1.1, 1.72, 0.12], "O61": [11.25, 7.17, 1.14], "O62": [8.12, 10.59, 4.76], "O63": [6.15, 10.86, 3.13], "O64": [8.51, 7.96, 6.07], "O65": [1.36, 9.08, 2.39], "O66": [5.13, 0.51, 7.88], "O67": [4.7, 9.65, 8.07], "O68": [0.16, 11.23, 9.79], "O69": [-0.16, 0.5, 3.05], "O70": [0.94, 11.39, 4.85], "O71": [10.65, 9.41, 2.6], "O72": [1.41, 6.48, 6.14], "Si73": [6.69, 2.12, 11.11], "Si74": [2.58, 0.16, 5.86], "Si75": [11.22, 7.31, 8.96], "Si76": [-0.22, 8.99, 2.05], "Si77": [2.59, 9.38, 1.37], "Si78": [11.45, 6.03, 0.0], "Si79": [4.05, 4.07, 6.67], "Si80": [5.48, 10.26, 1.8], "Si81": [9.93, 8.48, 6.62], "Si82": [5.12, 0.99, 1.01], "Si83": [1.14, 10.05, 10.3], "Si84": [6.65, 11.24, 4.6], "Si85": [9.39, 3.79, 0.82], "Si86": [8.01, 1.81, 6.27], "Si87": [10.57, 10.74, 1.59], "Si88": [7.88, 6.53, 5.71], "Si89": [9.61, 0.86, 0.18], "Si90": [4.62, 10.83, 6.95], "Si91": [1.51, 4.69, 11.2], "Si92": [9.32, 11.23, 5.64], "Si93": [5.01, 7.03, 4.63], "Si94": [6.11, 7.49, 1.82], "Si95": [2.91, 6.91, 6.63], "Si96": [7.85, 5.31, 2.94], "Si97": [2.47, 2.16, 0.8], "Si98": [-0.25, 3.35, 8.85], "Si99": [0.13, 0.71, 4.62], "Si100": [1.46, 2.62, 6.36], "Si101": [9.59, 4.33, 6.61], "Si102": [5.17, 4.27, 4.07], "Si103": [5.61, 2.02, 8.21], "Si104": [-0.3, 0.79, 10.53], "Si105": [3.52, 8.88, 8.88], "Si106": [3.64, 1.73, 3.36], "Si107": [3.45, 6.96, 11.27], "Si108": [-0.07, 6.61, 6.78], "Pt109": [0.52, 4.33, 3.46]}}, "gap_in_hse06_ev": 7.48, "gap_in_r2scan_ev": 6.37, "levels": [{"charges": "+2/+1", "above_valence_edge_in_hse06_ev": 1.1, "below_conduction_edge_in_hse06_ev": 6.38, "above_valence_edge_in_r2scan_ev": 0.34}, {"charges": "+1/0", "above_valence_edge_in_hse06_ev": 2.94, "below_conduction_edge_in_hse06_ev": 4.54, "above_valence_edge_in_r2scan_ev": 1.92}, {"charges": "0/−1", "above_valence_edge_in_hse06_ev": 6.49, "below_conduction_edge_in_hse06_ev": 0.99, "above_valence_edge_in_r2scan_ev": 5.4}], "vertical_levels": [{"from_charge": "+2", "to_charge": "+1", "above_valence_edge_in_hse06_ev": 2.36, "below_conduction_edge_in_hse06_ev": 5.13}, {"from_charge": "+1", "to_charge": "+2", "above_valence_edge_in_hse06_ev": -0.17, "below_conduction_edge_in_hse06_ev": 7.66, "notes_on_hse06": ["Here it lies within the valence band."]}, {"from_charge": "+1", "to_charge": "0", "above_valence_edge_in_hse06_ev": 5.29, "below_conduction_edge_in_hse06_ev": 2.19}, {"from_charge": "0", "to_charge": "+1", "above_valence_edge_in_hse06_ev": 1.09, "below_conduction_edge_in_hse06_ev": 6.39}, {"from_charge": "0", "to_charge": "−1", "above_valence_edge_in_hse06_ev": 8.07, "below_conduction_edge_in_hse06_ev": -0.59, "notes_on_hse06": ["Here it lies within the conduction band."]}, {"from_charge": "−1", "to_charge": "0", "above_valence_edge_in_hse06_ev": 4.01, "below_conduction_edge_in_hse06_ev": 3.47}], "u_by_charge_in_hse06_ev": {"+1": 1.84, "0": 3.55}, "states_in_hse06": [{"charge": "+2", "unpaired_electrons": 2, "carriers": "on or beside the defect", "lowest_of_the_charges_tried_at_fermi_levels": "below 1.10 eV", "formation_energy_in_r2scan_ev": 1.41, "correction_included_in_hse06_ev": 2.29, "bonds_of_the_added_Pt": "O at 2.13, O at 2.15, O at 2.19, O at 2.25 Å", "atoms_with_most_spin": [{"atom": "Pt109", "spin": 1.56}, {"atom": "O60", "spin": 0.13, "from_the_added_atom_angstrom": 2.3, "bonds": "Si at 1.64, Si at 1.67, Pt at 2.25 Å"}, {"atom": "O69", "spin": 0.13, "from_the_added_atom_angstrom": 2.2, "bonds": "Si at 1.67, Si at 1.69, Pt at 2.19 Å"}], "other_minima": [{"uncorrected_energy_over_this_in_hse06_ev": 0.01, "unpaired_electrons": 0}], "unpaired_electrons_tried_in_either_method": [0, 2], "starts": {"HSE06": 2, "r²SCAN": 22}, "largest_force_ev_per_angstrom": 0.015, "relaxed_positions_of_atoms_that_moved_over_0.15_angstrom": {"O7": [4.64, 0.88, 2.48], "O13": [9.94, 10.08, 6.61], "O19": [2.83, 3.73, 0.27], "O30": [2.33, 1.98, 2.26], "O35": [3.8, 1.27, 0.08], "O47": [10.59, 4.7, 0.3], "O51": [0.44, 3.25, 7.37], "O56": [3.34, 0.98, 4.68], "O61": [11.37, 7.09, 1.2], "Si91": [1.59, 4.72, 11.04], "Si97": [2.61, 2.2, 0.61], "Si99": [0.13, 0.56, 4.74], "Pt109": [0.21, 2.35, 2.15]}}, {"charge": "+1", "unpaired_electrons": 1, "carriers": "on or beside the defect", "lowest_of_the_charges_tried_at_fermi_levels": "above 1.10 eV and below 2.94 eV", "formation_energy_in_r2scan_ev": 1.75, "correction_included_in_hse06_ev": 0.69, "bonds_of_the_added_Pt": "O at 2.12, O at 2.17, O at 2.26 Å", "atoms_with_most_spin": [{"atom": "Pt109", "spin": 0.84}], "unpaired_electrons_tried_in_either_method": [1, 3], "starts": {"HSE06": 1, "r²SCAN": 18}, "largest_force_ev_per_angstrom": 0.018, "relaxed_positions_of_atoms_that_moved_over_0.15_angstrom": {"O5": [3.97, 9.92, 2.01], "O6": [6.44, 2.18, 0.81], "O11": [4.03, 3.26, 3.41], "O19": [2.84, 3.75, 0.35], "O21": [8.26, 3.72, -0.23], "O23": [8.38, 1.14, -0.59], "O30": [2.35, 1.85, 2.15], "O34": [10.36, 0.24, 10.71], "O35": [4.05, 1.4, 0.13], "O40": [5.65, 11.34, 0.58], "O47": [10.58, 4.82, 0.37], "O56": [3.26, 0.94, 4.61], "O58": [10.12, 2.33, 0.98], "O60": [1.49, 1.64, -0.32], "O68": [0.07, 11.1, 9.63], "O70": [0.87, 11.3, 5.03], "Si82": [5.33, 1.04, 1.04], "Si97": [2.7, 2.17, 0.54], "Si99": [0.1, 0.63, 4.8], "Si104": [-0.21, 0.75, 10.36], "Pt109": [0.25, 2.43, 2.12]}}, {"charge": "0", "unpaired_electrons": 0, "carriers": "on or beside the defect", "lowest_of_the_charges_tried_at_fermi_levels": "above 2.94 eV and below 6.49 eV", "formation_energy_in_r2scan_ev": 3.66, "bonds_of_the_added_Pt": "O at 1.92, O at 2.10, Si at 2.21 Å", "other_minima": [{"uncorrected_energy_over_this_in_hse06_ev": 0.08, "unpaired_electrons": 0}], "unpaired_electrons_tried_in_either_method": [0, 2], "starts": {"HSE06": 2, "r²SCAN": 23}, "largest_force_ev_per_angstrom": 0.026, "relaxed_positions_of_atoms_that_moved_over_0.15_angstrom": {"O1": [7.1, 2.18, 7.52], "O6": [6.34, 2.1, 0.82], "O8": [9.14, 0.64, 6.69], "O12": [0.43, 2.16, 4.2], "O17": [1.71, 1.4, 6.77], "O18": [2.94, 10.98, 6.34], "O22": [11.14, 9.52, 0.27], "O27": [1.14, 5.87, 0.79], "O29": [10.58, 0.0, 4.57], "O41": [9.41, -0.52, 1.14], "O42": [0.38, 4.18, 10.33], "O46": [5.52, 10.7, 5.75], "O47": [10.58, 4.6, 0.18], "O51": [1.04, 3.58, 8.01], "O53": [2.8, 3.63, 6.05], "O55": [4.62, 3.22, 7.93], "O58": [9.9, 2.16, 1.02], "O60": [1.23, 1.73, 0.04], "O61": [11.12, 6.95, 1.25], "O62": [8.0, 10.53, 4.85], "O65": [1.25, 8.95, 2.33], "O69": [-0.19, 0.18, 2.72], "O70": [0.9, 11.44, 4.64], "O71": [10.5, 9.24, 2.51], "Si74": [2.4, 0.31, 5.77], "Si76": [-0.34, 8.78, 2.03], "Si87": [10.42, 10.48, 1.4], "Si90": [4.45, 10.93, 6.94], "Si91": [1.5, 4.73, 11.36], "Si92": [9.33, 11.18, 5.5], "Si98": [-0.18, 3.42, 9.04], "Si99": [0.03, 0.62, 4.26], "Si100": [1.41, 2.98, 6.55], "Pt109": [-0.23, 3.65, 5.22]}}, {"charge": "−1", "unpaired_electrons": 1, "carriers": "on or beside the defect", "lowest_of_the_charges_tried_at_fermi_levels": "above 6.49 eV", "formation_energy_in_r2scan_ev": 9.07, "correction_included_in_hse06_ev": 0.13, "bonds_of_the_added_Pt": "O at 2.24, Si at 2.31, Si at 2.37, O at 2.39 Å", "atoms_with_most_spin": [{"atom": "Pt109", "spin": 0.54}, {"atom": "O9", "spin": 0.15, "from_the_added_atom_angstrom": 2.4, "bonds": "Si at 1.60, Si at 1.75, Pt at 2.39 Å"}, {"atom": "O12", "spin": 0.1, "from_the_added_atom_angstrom": 2.2, "bonds": "Si at 1.62, Si at 1.82, Pt at 2.24 Å"}], "unpaired_electrons_tried_in_either_method": [1], "starts": {"HSE06": 2, "r²SCAN": 21}, "largest_force_ev_per_angstrom": 0.031, "relaxed_positions_of_atoms_that_moved_over_0.15_angstrom": {"O2": [3.97, 7.71, 5.57], "O3": [6.43, 6.69, 5.62], "O9": [10.9, 5.48, 5.73], "O12": [0.81, 2.04, 4.65], "O13": [9.93, 10.19, 6.6], "O14": [0.15, 6.77, 8.42], "O16": [8.61, 5.42, 6.69], "O17": [1.82, 1.28, 6.8], "O20": [10.39, 3.78, 7.79], "O22": [11.24, 9.74, 0.32], "O23": [8.22, 1.09, -0.72], "O28": [11.34, 8.05, 5.95], "O36": [8.62, 3.16, 5.76], "O41": [9.46, -0.4, 1.12], "O42": [0.5, 4.19, 10.12], "O51": [1.04, 3.44, 7.76], "O53": [2.66, 3.55, 5.8], "O64": [8.66, 7.96, 5.98], "O69": [-0.24, 0.35, 2.93], "O70": [1.0, 11.28, 4.69], "O71": [10.51, 9.34, 2.51], "O72": [1.51, 6.7, 6.1], "Si87": [10.46, 10.64, 1.46], "Si88": [8.05, 6.5, 5.66], "Si99": [0.15, 0.57, 4.48], "Si100": [1.27, 2.78, 6.25], "Si101": [9.79, 4.25, 6.32], "Si108": [0.06, 6.88, 6.79], "Pt109": [-0.61, 3.67, 5.24]}}], "notes_on_the_results": {"warnings": ["HSE06 often shares a hole between two O in silica, as at five of our six sites of Al there, where spin resonance finds it on one."]}}